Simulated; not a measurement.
{"formula": "K3CaNp2O9", "space_group": "P3m1", "property": "magnetic ordering temperature, exchange couplings and magnons", "method": {"name": "r²SCAN+U (U = 1 eV on Np) fit to collinear orders' energies, with a classical Monte Carlo", "program": "The DFT code and UppASD 6.0.2", "known_error": "Our tests had too few crystals with such spins to give its error."}, "notes": ["These values belong to the calculated collinear order, which may well not be the real one, and another order would have others.", "The couplings are from the energies of collinear orders, with the relaxed crystal held. 6 runs were made, in cells of up to 30 atoms. The k-meshes have 18 to 36 points.", "The Curie–Weiss temperature is much rougher than an ordering temperature, and can have the wrong sign where couplings compete.", "With the same couplings, quantum spins S would have mean-field and Curie–Weiss temperatures (S + 1)/S times as large as these classical ones.", "With a U the couplings and magnons may still be too strong. Classical spins order too low, which can hide that in the temperature.", "An element's sites are numbered as they come in the structure.", "The remaining notes are on the crystal's structure and ground state.", "The ground state's moments on neptunium are the spins alone, without the orbital moments that spin–orbit coupling brings. The real moments on neptunium, and their order, may be quite different, or they may vanish.", "With spin–orbit coupling a gap in r²SCAN+U is usually too narrow, so it needn't be nearer the real one than the gap without.", "r²SCAN+U can choose the wrong magnetic order, or give one to a crystal that really has none.", "With a U, an order of the f orbitals can distort a crystal far more than it really does."], "caution": "Some of these results are doubtful; see the notes after them.", "structure": {"cell": {"a": 6.037, "c": 7.416}, "sites": [["K", "1a", 0, 0, 0], ["K", "1b", "1/3", "2/3", 0.3362], ["K", "1c", "2/3", "1/3", 0.6483], ["Ca", "1a", 0, 0, 0.4923], ["Np", "1b", "1/3", "2/3", 0.8301], ["Np", "1c", "2/3", "1/3", 0.1616], ["O", "3d", 0.1798, 0.8202, 0.6796], ["O", "3d", 0.4961, 0.5039, 0.9909], ["O", "3d", 0.822, 0.178, 0.3114]], "relaxed_in": "r²SCAN+U (U = 1 eV on Np)", "starting_structure": "a calculated one from the Alexandria database"}, "values": {"curie_temperature_K": null}, "ground_state": {"method": "r²SCAN+U", "program": "dft", "energy_above_hull_meV_per_atom": 59, "magnetic_order": "ferromagnetic", "kind_of_order_is_decided_in_this_method": false}, "notes_on_the_results": {"notes": ["The fit is too poor for any of the figures below to be given as a value. Such a misfit comes from couplings of more than two spins, from orbitals that are filled differently in different orders, or from longer couplings than could be fitted.", "They are fitted to E = −Σ J e·e over pairs of unit vectors, so a positive J favours parallel spins. There are 2 couplings, out to 7.4 Å, which take in those of longer bonds. Of the couplings, 1 is too small to tell from none, and taken as none. The fit misses the energies by 0.01 meV per spin, where those energies span 0.04 meV per spin. The spins are Np2 1.0 μB, by the orders' net moments. Spin–orbit coupling is left out, and the functional describes the f moments of Np badly, so what follows may be far from the truth.", "The chief couplings in meV, each with the first atom's number of such neighbours: Np2–Np2 +0.01 (2 at 7.42 Å).", "All of one atom's couplings add up to: Np2 +0.02 meV.", "In the model this order is stable against every small turn, so no spiral, canting or other order lies lower.", "In a classical Monte Carlo (UppASD) it orders at 0.00 K, against 0.09 K in mean field. Its couplings of over a twentieth of the strongest join the spins only into chains. The Monte Carlo's figure then rests on what little holds the order together, and on the shape of the sample that was simulated, so it isn't given as a value. Whether and where the real crystal orders would also depend on quantum fluctuations and on the anisotropy, which is left out. The Curie–Weiss temperature is +0.09 K for these classical spins.", "Magnons, by UppASD's linear spin-wave theory without anisotropy: their band is 0.09 meV wide, and some spins twist almost freely, at least in one direction, so no stiffness is given for the long waves.", "The remaining notes are on the crystal's structure and ground state.", "The crystal's relaxation began in space group P-3m1 with 15 atoms in the primitive cell, and didn't keep that symmetry.", "The magnetic order is undecided, since the lowest states are too close to rank with confidence."]}, "run_times": {"this_property": ["r²SCAN+U single point, 4 runs (30 atoms, spin-polarised): from 29 s (24 k-points) to 51 s (18 k-points) on 16 vCPUs, summing to 3.0 min.", "r²SCAN+U single point, 2 runs (30 atoms, 36 k-points, spin-polarised): 1.9 to 2.6 min each on 4 vCPUs (Intel Xeon).", "UppASD, classical Heisenberg Monte Carlo temperature scan with the model's ground state and spin waves (1 spin and 1 coupling per cell, supercells of some thousands of spins): 19 s on 16 vCPUs (Intel Xeon).", "Together these used 71 vCPU-minutes."]}}